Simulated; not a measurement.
{"formula": "BaIn2Te4", "space_group": "Cccm", "property": "Seebeck coefficient against doping and temperature", "of": {"carriers": "electrons"}, "method": {"name": "Boltzmann equation at a constant relaxation time, on HSE06's bands with spin–orbit coupling, as our own script fitted them to its levels and r²SCAN's", "program": "The DFT code and BoltzTraP2 26.3.1", "known_error": "In our only tests with gaps over 1 eV in r²SCAN, on three oxides and TiCoSb, whose gaps reach 2.2 eV, it fell short of all 14 measured coefficients, typically by a third. Our checks add no k-points between the lines that a note describes, so a value can occasionally be off by several times what they show, above all where many bands cross near an edge, as in a supercell."}, "notes": ["Each mass is that of one parabolic band with as many electrons and the same conductivity or Seebeck coefficient.", "The values without an axis are for grains of all orientations side by side.", "While one sign of carrier conducts, the coefficient depends on how the relaxation time changes with energy, and not on its length. The second set of values has scattering in proportion to the density of states, which in doped crystals missed measurements by more, nearly always falling short, and sometimes had the wrong sign.", "Doping only moves the Fermi level in the static crystal's bands, which is crude at 10²¹ per cm³. Phonon drag and polarons are left out, and whether the crystal can be so doped or so heated isn't calculated.", "The remaining notes are on the crystal's structure and ground state.", "The gap in r²SCAN+rVV10 is typically 20 to 30% too narrow, by our tests.", "With spin–orbit coupling a gap in r²SCAN+rVV10 is usually too narrow, so it needn't be nearer the real one than the gap without."], "caution": "Some of these results are doubtful; see the notes after them.", "values": {"net_doping_per_cm3": [1e+18, 1e+19, 1e+20, 1e+21], "seebeck_coefficient_microvolt_per_K": {"300 K": [-329, -150, -64, null], "600 K": [-438, -250, -124, -50], "900 K": [-525, -333, -178, -76]}, "seebeck_coefficient_with_scattering_by_density_of_states_microvolt_per_K": {"300 K": [-280, -107, 5, null], "600 K": [-366, -175, -24, 29], "900 K": [-424, -229, -61, 17]}, "seebeck_coefficient_by_axis_microvolt_per_K": {"a": {"300 K": [-330, -151, -78, null], "600 K": [-448, -261, -144, -44], "900 K": [-544, -352, -197, -76]}, "b": {"300 K": [-329, -150, -52, null], "600 K": [-429, -240, -102, -57], "900 K": [-504, -311, -153, -77]}, "c": {"300 K": [-329, -149, -58, null], "600 K": [-434, -245, -116, -57], "900 K": [-518, -326, -171, -74]}}, "conductivity_over_relaxation_time_1e18_per_ohm_m_s": {"300 K": [0.097, 0.94, 8.1, null], "600 K": [0.09, 0.88, 7.7, 41], "900 K": [0.078, 0.77, 6.7, 38]}, "conductivity_over_relaxation_time_by_axis_1e18_per_ohm_m_s": {"a": {"300 K": [0.11, 1.0, 9.8, null], "600 K": [0.1, 1.0, 9.8, 64], "900 K": [0.096, 0.95, 9.0, 57]}, "b": {"300 K": [0.088, 0.85, 6.8, null], "600 K": [0.079, 0.77, 6.1, 23], "900 K": [0.065, 0.63, 5.0, 22]}, "c": {"300 K": [0.096, 0.93, 7.8, null], "600 K": [0.087, 0.85, 7.1, 38], "900 K": [0.074, 0.73, 6.2, 34]}}, "undoped_seebeck_coefficient_microvolt_per_K": {"900 K": -418}, "undoped_seebeck_coefficient_with_scattering_by_density_of_states_microvolt_per_K": {"900 K": -750}, "undoped_seebeck_coefficient_by_axis_microvolt_per_K": {"a": {"900 K": -329}, "b": {"900 K": -405}, "c": {"900 K": -568}}, "undoped_conductivity_over_relaxation_time_1e18_per_ohm_m_s": {"900 K": 0.00088}, "undoped_conductivity_over_relaxation_time_by_axis_1e18_per_ohm_m_s": {"a": {"900 K": 0.0012}, "b": {"900 K": 0.00072}, "c": {"900 K": 0.00075}}, "undoped_carriers_of_each_sign_per_cm3": {"900 K": 8300000000000000.0}, "fermi_level_above_the_conduction_band_bottom_eV": {"300 K": [-0.03, 0.05, 0.23, null], "600 K": [-0.12, 0.01, 0.2, 0.49], "900 K": [-0.25, -0.07, 0.16, 0.46]}, "conductivity_mass_in_electron_masses": {"300 K": [0.29, 0.3, 0.35, null], "600 K": [0.31, 0.32, 0.37, 0.68], "900 K": [0.36, 0.37, 0.42, 0.75]}, "seebeck_mass_in_electron_masses": {"300 K": [0.28, 0.28, 0.47, null], "600 K": [0.32, 0.34, 0.51, 0.85], "900 K": [0.43, 0.44, 0.57, 0.87]}, "highest_power_factor_over_relaxation_time_1e10_W_per_m_K2_s": {"300 K": 4.7, "600 K": 15, "900 K": 27}, "doping_at_that_power_factor_per_cm3": {"300 K": 3e+20, "600 K": 3e+20, "900 K": 4e+20}, "seebeck_coefficient_at_that_power_factor_microvolt_per_K": {"300 K": -50, "600 K": -88, "900 K": -117}, "with_a_coefficient_of_at_least_100_microvolt_per_K": {"highest_power_factor_over_relaxation_time_1e10_W_per_m_K2_s": {"300 K": 2.2, "600 K": 15}, "doping_at_that_power_factor_per_cm3": {"300 K": 1e+19, "600 K": 2e+20}, "seebeck_coefficient_at_that_power_factor_microvolt_per_K": {"300 K": -126, "600 K": -100}}, "gap_of_these_bands_eV": 1.4}, "structure": {"cell": {"a": 7.177, "b": 12.089, "c": 12.185}, "sites": [["Ba", "4a", 0, 0, 0.25], ["In", "8l", 0.0017, 0.2611, 0], ["Te", "8k", 0.25, 0.25, 0.1787], ["Te", "8l", 0.2343, 0.9284, 0]], "relaxed_in": "r²SCAN+rVV10", "starting_structure": "a calculated one from the Materials Project"}, "ground_state": {"method": "r²SCAN+rVV10", "program": "dft", "energy_above_hull_meV_per_atom": 0, "magnetic_order": "none"}, "notes_on_the_results": {"notes": ["The bands are r²SCAN's, corrected by a fit to HSE06's own levels at 36 k-points. Near the edges the fit misses a point that is left out of it by about 7 meV, on average.", "The bands have a gap of 1.40 eV, against a gap of 1.07 eV in r²SCAN with spin–orbit coupling.", "The sums count the calculated bands' states within 1.2 eV of the band edges, with BoltzTraP2's limit on the Fermi function's argument (fd._FD_XMAX) set to 60. For the second set, our script finds the mean squared velocity at each energy in bins of 0.005 meV, on up to eight randomly shifted k-meshes.", "BoltzTraP2 interpolated the bands from 406 k-points that symmetry leaves distinct, and misses further points near the edges by about 2 meV. The crystal's lattice planes lie up to 12.2 Å apart, so each k-point near a band edge was put on a line of 12 across the zone, at right angles to those planes. As a check, the sums were repeated with lines of half as many, and with a Fourier series that is smoother from one line to the next, each time with other random shifts. That changes the given tables of Seebeck coefficients and conductivities by 3% or less, with a coefficient's size taken as at least 86 μV/K and at most 500.", "The undoped values hang on the gap, and the coefficient above all on the assumption that electrons and holes have the same relaxation time. At 900 K they hold only for a perfect crystal, since a real one's defects can outnumber so few carriers. At 300 and 600 K so few carriers cross the gap that they aren't given.", "A null Seebeck coefficient at one doping is where the Fermi level would lie over 0.5 eV beyond the gap, which wasn't calculated.", "The highest power factor is sought among the dopings of 10¹⁷ to 10²¹ per cm³ that give the coefficient the carriers' own sign, and leave the Fermi level within 0.5 eV of the gap. At 300 and 600 K its coefficient is under 100 μV/K in size, so the carriers' own conduction of heat would leave a poor thermoelectric."]}, "run_times": {"this_property": ["r²SCAN single point, 2 runs (14 atoms): 12 s (16 k-points) and 16 s (81 k-points) on 4 vCPUs (Intel Xeon 6975P-C).", "r²SCAN single point with band energies, 3 runs (14 atoms, 16 k-points): from 12 s (bands at 17 k-points) to 31 s (bands at 8 k-points) on 4 vCPUs, summing to 67 s.", "r²SCAN+SOC single point with band energies, 8 runs (14 atoms, 16 k-points): from 20 s (bands at 6 k-points) to 3.4 min (bands at 54 k-points) on 16 vCPUs, summing to 10 min.", "Gaussian-process model of a hybrid's correction to the bands, 3 runs: 1 to 3 s each on 4 vCPUs (AMD EPYC), summing to 6 s.", "HSE06+SOC single point with band energies, 5 runs (14 atoms, 12 k-points, bands at 6 k-points, light settings): 55 s to 2.9 min each on 32 vCPUs, summing to 8.1 min.", "r²SCAN+SOC single point with band energies, 2 runs (14 atoms, 16 k-points): 21 s (bands at 12 k-points) and 35 s (bands at 22 k-points) on 16 vCPUs (AMD EPYC).", "BoltzTraP2, band interpolation and Boltzmann transport, 3 runs (14 atoms, 11 bands): from 8 s to 10 s (both of those: 406 irreducible k-points) on 4 vCPUs (AMD EPYC), summing to 26 s.", "Together these used 7.4 vCPU-hours."]}}